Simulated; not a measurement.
{"formula": "Fe(SO4)(OH)", "space_group": "C2/c", "property": "infrared spectrum", "method": {"name": "r²SCAN+U (U = 2.5 eV on Fe), from the harmonic vibrations at Γ and the Born charges, with those charges from Berry phases, and with the electronic permittivity in HSE06", "program": "dft", "known_error": "In our tests of r²SCAN on 200 measured infrared and Raman lines of 41 crystals, half of the frequencies were within 1.6% and nine in ten within 7%, soft ones worst, but no intensity was compared with a measurement; none of those tests was on a magnet."}, "notes": ["In our tests HSE06's electronic permittivity was 5% below the measured one in MnO, and 7 to 25% below PBEsol+U's in four oxides.", "By symmetry, the optical modes are 9Ag + 12Bg, seen in Raman spectra alone; and 11Au + 13Bu, seen in infrared spectra alone.", "Only a few kinds of bond are examined in naming a mode's motion, so it may also stretch others.", "The lines are at their harmonic, transverse frequencies, and a negative one is imaginary. Stability away from Γ wasn't calculated. Intensities are areas, averaged over directions and for a mole of the formula as it's written. A relative one has the largest as 100, and is null where symmetry forbids the line. Brackets give the direction of the field that is absorbed. Only the main shares of the kinetic energy are given.", "Harmonic stretches of bonds to H lie several per cent above the real ones.", "The remaining notes are on the crystal's structure and ground state.", "In our tests on oxides, the gap in r²SCAN with a U missed measured ones by 0.5 eV on average, and was about as often too wide as too narrow.", "r²SCAN+U can choose the wrong magnetic order, or give one to a crystal that really has none."], "caution": "Some of these results are doubtful; see the notes after them.", "values": {"infrared_active_lines": 24, "strongest_line_cm-1": null, "as_calculated_for_the_unstable_structure": {"strongest_line_cm-1": 1114, "its_intensity_km_per_mol": 1605, "total_intensity_km_per_mol": 7643, "highest_polar_longitudinal_frequency_cm-1": 3701, "lines": [{"frequency_cm-1": -132, "symmetry": "Bu (⊥ b)", "relative_intensity": 5, "raman_active": false, "kinetic_energy": "H 84%", "motion": "turns OH groups"}, {"frequency_cm-1": -40, "symmetry": "Bg", "relative_intensity": null, "raman_active": true, "kinetic_energy": "O 56%, H 41%"}, {"frequency_cm-1": 94, "symmetry": "Bg", "relative_intensity": null, "raman_active": true, "kinetic_energy": "O 77%"}, {"frequency_cm-1": 119, "symmetry": "Au (∥ b)", "relative_intensity": 0, "raman_active": false, "kinetic_energy": "O 93%", "motion": "turns SO₄ groups"}, {"frequency_cm-1": 129, "symmetry": "Bu (⊥ b)", "relative_intensity": 0, "raman_active": false, "kinetic_energy": "Fe 53%, O 42%"}, {"frequency_cm-1": 132, "symmetry": "Ag", "relative_intensity": null, "raman_active": true, "kinetic_energy": "O 99%", "motion": "turns SO₄ groups"}, {"frequency_cm-1": 153, "symmetry": "Bg", "relative_intensity": null, "raman_active": true, "kinetic_energy": "O 62%, S 24%", "motion": "shifts SO₄ groups"}, {"frequency_cm-1": 176, "symmetry": "Bu (⊥ b)", "relative_intensity": 4, "raman_active": false, "kinetic_energy": "O 66%, Fe 28%"}, {"frequency_cm-1": 186, "symmetry": "Bg", "relative_intensity": null, "raman_active": true, "kinetic_energy": "O 92%", "motion": "turns SO₄ groups"}, {"frequency_cm-1": 187, "symmetry": "Bu (⊥ b)", "relative_intensity": 9, "raman_active": false, "kinetic_energy": "O 49%, Fe 42%"}, {"frequency_cm-1": 198, "symmetry": "Au (∥ b)", "relative_intensity": 8, "raman_active": false, "kinetic_energy": "Fe 89%"}, {"frequency_cm-1": 231, "symmetry": "Ag", "relative_intensity": null, "raman_active": true, "kinetic_energy": "O 70%, S 30%", "motion": "shifts SO₄ groups"}, {"frequency_cm-1": 237, "symmetry": "Au (∥ b)", "relative_intensity": 2, "raman_active": false, "kinetic_energy": "O 52%, Fe 40%"}, {"frequency_cm-1": 240, "symmetry": "Bu (⊥ b)", "relative_intensity": 41, "raman_active": false, "kinetic_energy": "O 54%, Fe 45%"}, {"frequency_cm-1": 255, "symmetry": "Bu (⊥ b)", "relative_intensity": 12, "raman_active": false, "kinetic_energy": "O 62%, Fe 37%"}, {"frequency_cm-1": 271, "symmetry": "Bg", "relative_intensity": null, "raman_active": true, "kinetic_energy": "O 89%"}, {"frequency_cm-1": 318, "symmetry": "Au (∥ b)", "relative_intensity": 15, "raman_active": false, "kinetic_energy": "Fe 74%, O 21%", "motion": "stretches Fe–O"}, {"frequency_cm-1": 338, "symmetry": "Bu (⊥ b)", "relative_intensity": 0, "raman_active": false, "kinetic_energy": "O 79%"}, {"frequency_cm-1": 345, "symmetry": "Bg", "relative_intensity": null, "raman_active": true, "kinetic_energy": "O 63%, H 33%"}, {"frequency_cm-1": 366, "symmetry": "Ag", "relative_intensity": null, "raman_active": true, "kinetic_energy": "O 94%", "motion": "shifts OH groups"}, {"frequency_cm-1": 408, "symmetry": "Ag", "relative_intensity": null, "raman_active": true, "kinetic_energy": "O 100%", "motion": "bends SO₄ groups"}, {"frequency_cm-1": 409, "symmetry": "Au (∥ b)", "relative_intensity": 0, "raman_active": false, "kinetic_energy": "O 99%", "motion": "bends SO₄ groups"}, {"frequency_cm-1": 456, "symmetry": "Au (∥ b)", "relative_intensity": 3, "raman_active": false, "kinetic_energy": "Fe 52%, O 46%", "motion": "stretches Fe–O"}, {"frequency_cm-1": 477, "symmetry": "Ag", "relative_intensity": null, "raman_active": true, "kinetic_energy": "O 100%", "motion": "bends SO₄ groups"}, {"frequency_cm-1": 491, "symmetry": "Au (∥ b)", "relative_intensity": 4, "raman_active": false, "kinetic_energy": "O 99%", "motion": "bends SO₄ groups"}, {"frequency_cm-1": 524, "symmetry": "Bu (⊥ b)", "relative_intensity": 36, "raman_active": false, "kinetic_energy": "O 79%", "motion": "shifts OH groups"}, {"frequency_cm-1": 543, "symmetry": "Bg", "relative_intensity": null, "raman_active": true, "kinetic_energy": "O 92%", "motion": "shifts OH groups"}, {"frequency_cm-1": 570, "symmetry": "Bu (⊥ b)", "relative_intensity": 2, "raman_active": false, "kinetic_energy": "O 69%, S 29%", "motion": "bends SO₄ groups"}, {"frequency_cm-1": 576, "symmetry": "Bg", "relative_intensity": null, "raman_active": true, "kinetic_energy": "O 73%, S 27%", "motion": "bends SO₄ groups"}, {"frequency_cm-1": 624, "symmetry": "Bu (⊥ b)", "relative_intensity": 3, "raman_active": false, "kinetic_energy": "O 67%, S 29%", "motion": "bends SO₄ groups"}, {"frequency_cm-1": 632, "symmetry": "Ag", "relative_intensity": null, "raman_active": true, "kinetic_energy": "O 75%, S 25%", "motion": "bends SO₄ groups"}, {"frequency_cm-1": 638, "symmetry": "Bg", "relative_intensity": null, "raman_active": true, "kinetic_energy": "O 72%, S 28%", "motion": "bends SO₄ groups"}, {"frequency_cm-1": 640, "symmetry": "Au (∥ b)", "relative_intensity": 3, "raman_active": false, "kinetic_energy": "O 72%, S 25%", "motion": "bends SO₄ groups"}, {"frequency_cm-1": 995, "symmetry": "Bu (⊥ b)", "relative_intensity": 61, "raman_active": false, "kinetic_energy": "H 72%, O 19%", "motion": "turns OH groups"}, {"frequency_cm-1": 1007, "symmetry": "Bg", "relative_intensity": null, "raman_active": true, "kinetic_energy": "H 83%", "motion": "turns OH groups"}, {"frequency_cm-1": 1045, "symmetry": "Au (∥ b)", "relative_intensity": 9, "raman_active": false, "kinetic_energy": "O 98%", "motion": "stretches S–O symmetrically"}, {"frequency_cm-1": 1048, "symmetry": "Ag", "relative_intensity": null, "raman_active": true, "kinetic_energy": "O 96%", "motion": "stretches S–O"}, {"frequency_cm-1": 1085, "symmetry": "Bg", "relative_intensity": null, "raman_active": true, "kinetic_energy": "O 55%, S 39%", "motion": "stretches S–O antisymmetrically"}, {"frequency_cm-1": 1095, "symmetry": "Bu (⊥ b)", "relative_intensity": 29, "raman_active": false, "kinetic_energy": "O 49%, S 31%, H 20%", "motion": "stretches S–O antisymmetrically"}, {"frequency_cm-1": 1099, "symmetry": "Ag", "relative_intensity": null, "raman_active": true, "kinetic_energy": "O 62%, S 38%", "motion": "stretches S–O antisymmetrically"}, {"frequency_cm-1": 1114, "symmetry": "Bu (⊥ b)", "relative_intensity": 100, "raman_active": false, "kinetic_energy": "O 56%, S 43%", "motion": "stretches S–O antisymmetrically"}, {"frequency_cm-1": 1115, "symmetry": "Au (∥ b)", "relative_intensity": 86, "raman_active": false, "kinetic_energy": "O 58%, S 42%", "motion": "stretches S–O antisymmetrically"}, {"frequency_cm-1": 1178, "symmetry": "Bg", "relative_intensity": null, "raman_active": true, "kinetic_energy": "O 57%, S 39%", "motion": "stretches S–O antisymmetrically"}, {"frequency_cm-1": 3683, "symmetry": "Au (∥ b)", "relative_intensity": 44, "raman_active": false, "kinetic_energy": "H 94%", "motion": "stretches O–H"}, {"frequency_cm-1": 3684, "symmetry": "Ag", "relative_intensity": null, "raman_active": true, "kinetic_energy": "H 94%", "motion": "stretches O–H"}]}}, "structure": {"cell": {"a": 7.431, "b": 7.178, "c": 7.372, "beta": 119.78}, "sites": [["Fe", "4a", 0, 0, 0], ["H", "4e", 0, 0.2289, 0.25], ["S", "4e", 0, 0.6166, 0.25], ["O", "4e", 0, 0.0938, 0.25], ["O", "8f", 0.0026, 0.2657, 0.9159], ["O", "8f", 0.1818, 0.4929, 0.3398]], "relaxed_in": "r²SCAN+U (U = 2.5 eV on Fe)", "starting_structure": "a calculated one from the Open Quantum Materials Database"}, "ground_state": {"method": "r²SCAN+U", "program": "dft", "energy_above_hull_meV_per_atom": 0, "magnetic_order": "antiferromagnetic"}, "notes_on_the_results": {"notes": ["The second strongest line, at 1115 cm⁻¹, is 86% as strong as the strongest, so a small error could make them change places. No line or strength counts as a value, since the structure is unstable.", "The Born charges, as means over directions and each element's atoms, are 4.09 for Fe, 0.53 for H, 4.43 for S and −1.81 for O. A line's dipole needn't follow from the mean Born charges, since their principal values run from 3.29 to 4.70 for Fe and from −3.40 to −0.96 for O.", "An imaginary frequency means that in r²SCAN+U the crystal would distort along that vibration. Moving the atoms along the vibration at 132i cm⁻¹ would lower the space group to Cc."]}, "run_times": {"this_property": ["r²SCAN+U finite-difference Γ-point phonons with their ground state (32 atoms, 48 k-points, spin-polarised): 7.2 min on 16 vCPUs (AMD EPYC).", "r²SCAN+U single point with Berry-phase polarisation, 25 runs (32 atoms, 4×4×4 k-mesh, spin-polarised): 14 to 37 s each on 16 vCPUs (AMD EPYC), summing to 13 min.", "HSE06 single point (32 atoms, 16 k-points, spin-polarised): 37 s on 16 vCPUs (AMD EPYC).", "HSE06 DFPT permittivity and Born charges with their ground state (32 atoms, 16 k-points, further k-points of its own for the field's response, spin-polarised): 6.1 min on 32 vCPUs (AMD EPYC).", "Together these used 8.8 vCPU-hours."]}}